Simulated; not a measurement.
{"formula": "Ta2GaC", "space_group": "R3m", "property": "surface energy and work function", "of": {"face": "(0 0 0 1)", "terminations": ["Ta, with C at 1.25 Å beneath it as cut", "Ga, with Ta at 2.16 Å and C at 3.40 Å beneath it as cut"]}, "method": {"name": "r²SCAN on a slab", "program": "dft", "known_error": "In our r²SCAN tests, work functions were 0.2 eV too low on average and up to 0.7 (37 faces of 16 crystals), and five elements' mean surface energies within 21% of measurement; compounds' are untested."}, "notes": ["The surface stress is rough: in our test on one face of a metal, it went from 0.8 to 1.9 N/m with the mesh and the thickness.", "The cut breaks 36.3 Ta–Ga (2.83 Å) bonds per nm², for the two new faces together.", "The slab's two sides differ, so its energy and stress are their means, and any pair of numbers is in the order of the terminations.", "The slab is bare and stoichiometric. A learned potential (PET-OMat) chose its cut and starting positions, from which r²SCAN relaxed it, with its middle held. A reconstruction may have been missed, and no other thickness was tried.", "The values leave out spin–orbit coupling."], "caution": "Some of these results are doubtful; see the notes after them.", "structure": {"cell": {"a": 3.087, "c": 20.558}, "sites": [["Ta", "3a", 0, 0, 0], ["Ta", "3a", 0, 0, 0.2117], ["Ga", "3a", 0, 0, 0.4382], ["C", "3a", 0, 0, 0.6061]], "relaxed_in": "r²SCAN", "starting_structure": "a calculated one from the Alexandria database", "slab": {"atoms": 8, "thickness_A": 13.7, "surface_cell": {"a": 3.09, "b": 3.09, "gamma": 120.0}}}, "values": {"mean_surface_energy_J_per_m2": 2.53, "work_function_eV": [5.02, 4.41], "mean_tensile_surface_stress_averaged_over_directions_N_per_m": 1.1, "outer_atoms_move_out_from_slab_middle_A": [{"Ta": -0.04}, {"Ga": 0.04}]}, "ground_state": {"method": "r²SCAN", "program": "dft", "energy_above_hull_meV_per_atom": 0, "magnetic_order": "none"}, "notes_on_the_results": {"notes": ["The final run, on a finer mesh than the relaxation's, leaves forces of up to 0.09 eV/Å, so the moves are rough.", "Another cut of this face gives 2.56 J/m², as the mean of its two sides."]}, "run_times": {"this_property": ["The learned potential PET-OMat, first guess at the structure, which DFT may not use (4 atoms): 12 s on 4 vCPUs (AMD EPYC).", "The learned potential PET-OMat, screening and relaxations of candidate slabs, 3 runs (at most 112 atoms): from 32 s (1 face) to 2.7 min (13 faces) on 16 vCPUs (AMD EPYC), summing to 3.9 min.", "r²SCAN relaxation in a fixed cell, 3 runs (cell with vacuum): from 30 s to 84 s (both of those: 24 atoms, 72 k-points, 6 steps) on 16 vCPUs, summing to 2.5 min.", "r²SCAN relaxation in a fixed cell (8 atoms, 144 k-points, cell with vacuum, 4 steps): 17 s on 4 vCPUs (Intel Xeon).", "r²SCAN single point, 4 runs: from 13 s (16 atoms, 198 k-points, cell with vacuum) to 92 s (24 atoms, 144 k-points, cell with vacuum) on 16 vCPUs, summing to 3.8 min.", "r²SCAN single point, 4 runs: from 31 s (8 atoms, 324 k-points, cell with vacuum) to 2.0 min (4 atoms, 3,744 k-points) on 4 vCPUs (Intel Xeon), summing to 5.5 min.", "Together these used 3.1 vCPU-hours.", "These runs were for 4 cuts of its faces together."]}}